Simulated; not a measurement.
{"formula": "SrCa2Al2", "space_group": "C2/m", "property": "relaxed structure and formation energy", "method": {"name": "r²SCAN", "program": "dft", "known_error": "On alloys and other crystals with few anions or none in our tests, it missed measured formation enthalpies by 0.05 eV per atom and volumes by 1.5% on average. Its competing phases and elements may have used any of our builds. Put on one zero, their energies agreed within 0.13 meV per atom in nine of ten, but about one magnetic run in fifty ended in another state."}, "notes": ["A learned potential took the relaxation's first steps, and DFT finished it. No distortion of lower symmetry was looked for, except any that an order of spins or orbitals brings, so the crystal may be unstable against one.", "The states at the Fermi level are averaged over about 0.1 eV.", "The formation energy is relative to fcc Sr (ferromagnetic in r²SCAN, unlike the real metal; the moments lower that metal by about 8 meV per Sr atom), fcc Ca and fcc Al.", "Our list of phases has no other structure of this formula, so none was compared."], "structure": {"cell": {"a": 12.405, "b": 4.499, "c": 6.272, "beta": 100.63}, "sites": [["Sr", "2a", 0, 0, 0], ["Ca", "4i", 0.3458, 0, 0.4134], ["Al", "4i", 0.2726, 0, 0.8986]], "relaxed_in": "r²SCAN", "before_relaxation": {"source": "a calculated one from the Alexandria database", "space_group": "C2/m", "cell": {"a": 12.299, "b": 4.504, "c": 6.256, "beta": 100.49}, "sites": [["Sr", "2a", 0, 0, 0], ["Ca", "4i", 0.3467, 0, 0.4135], ["Al", "4i", 0.2738, 0, 0.8971]]}}, "values": {"formation_energy_eV_per_atom": -0.164, "energy_above_hull_meV_per_atom": 69, "cohesive_energy_eV_per_atom": 2.79, "band_gap_eV": 0.0, "states_at_fermi_level_per_eV_per_atom": 0.66, "unenhanced_sommerfeld_coefficient_mJ_per_K2_per_mol_of_atoms": 1.55, "density_g_per_cm3": 2.14, "volume_Å3_per_atom": 34.4, "magnetic_order": "antiferromagnetic", "kind_of_order_is_decided_in_this_method": true, "net_moment_μB_per_formula_unit": 0.0, "dimensions_of_bonding": 3, "is_polar": false, "nearest_neighbours_Å": {"Al–Al": 2.69, "Ca–Al": 3.16, "Sr–Al": 3.55}, "neighbours": {"Sr": "6 Al (2 at 3.55 and 4 at 3.57 Å), 8 Ca (4 at 4.16 and 4 at 4.43 Å) and 2 Sr at 4.50 Å", "Ca": "4 Al (2 at 3.16, 1 at 3.19 and 1 at 3.33 Å), 3 Ca (2 at 3.58 and 1 at 3.78 Å) and 4 Sr (2 at 4.16 and 2 at 4.43 Å)", "Al": "2 Al at 2.69 Å (113° apart), 4 Ca (2 at 3.16, 1 at 3.19 and 1 at 3.33 Å) and 3 Sr (1 at 3.55 and 2 at 3.57 Å)"}, "lowest_mixture_of_other_formulas": [{"formula": "Sr2Ca2Al5", "space_group": "P6_3/mmc", "share_of_atoms": 0.529, "formation_energy_eV_per_atom": -0.304, "structure_is_from": "our own calculations"}, {"formula": "Ca8Al3", "space_group": "P-1", "share_of_atoms": 0.388, "formation_energy_eV_per_atom": -0.185, "structure_is_from": "the Materials Project"}, {"formula": "Sr", "share_of_atoms": 0.082}], "energy_above_that_mixture_meV_per_atom": 69}, "notes_on_the_results": {"notes": ["The hull is built from a list of measured and predicted phases of these elements, in the same method. Most of those were relaxed by a learned potential and then loosely by DFT, which in a few left the potential's cell as it was. Unlike the crystal, the competing phases and elements weren't searched for opposed orders of spins that no one atom holds, which could lower some of them.", "Each spin is spread over several atoms or lies between them. The spin density's absolute value adds up to 0.83 μB per formula unit, and the moments within atomic spheres, without their signs, to 0.05. The state that counts as parallel spins has a net moment of 0.38 μB per formula unit, though part of that state's own spin density is opposed, so that its absolute value adds up to 0.72. DFT often gives a metal weak moments that the real one lacks, so this one's may not be real.", "Another opposed order of its spins, which wasn't relaxed, may lie as low, and would have somewhat different moments and bands."]}, "run_times": {"relaxation_and_ground_state": ["The learned potential PET-MAD, first guess at the structure, which DFT may not use (5 atoms): 10 s on 4 vCPUs (AMD EPYC).", "r²SCAN single point, 9 runs (5 atoms): from 7 s (192 k-points, light settings) to 41 s (192 k-points, spin-polarised, light settings) on 4 vCPUs (AMD EPYC), summing to 2.7 min.", "r²SCAN single point, 5 runs (spin-polarised): from 7 s (10 atoms, 120 k-points, light settings) to 17 s (5 atoms, 576 k-points) on 16 vCPUs (AMD EPYC), summing to 53 s.", "r²SCAN relaxation, 2 runs (5 atoms, 6 steps): 13 s (576 k-points) and 22 s (240 k-points, spin-polarised) on 16 vCPUs (AMD EPYC).", "r²SCAN single point, 21 runs (spin-polarised): from 21 s (5 atoms, 96 k-points, light settings) to 3.9 min (10 atoms, 288 k-points) on 4 vCPUs (Intel Xeon), summing to 19 min.", "r²SCAN single point with band energies (10 atoms, 288 k-points, bands at 218 k-points, spin-polarised): 1.8 min on 4 vCPUs (Intel Xeon).", "Together these used 2.0 vCPU-hours."]}}